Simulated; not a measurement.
{"reaction": "[Co(H₂O)₆]²⁺ + C₄H₁₃N₃ ⇌ [Co(C₄H₁₃N₃)(H₂O)₃]²⁺ + 3 H₂O", "what": "Binding of C₄H₁₃N₃, to give Co(II) with 1 × diethylenetriamine, at a net charge of +2", "ligand": {"name": "diethylenetriamine", "as_a_neutral_molecule": "C₄H₁₃N₃", "SMILES_without_its_movable_protons,_and_with_its_donors_numbered": "[NH2:1]CC[NH:2]CC[NH2:3]"}, "about": "An equilibrium in water at 25 °C and infinite dilution, of the sort that decides what wet etches, cleans and polishes dissolve and keep in solution. A complex here has one central atom, and is given in its lowest form found, with whatever number of bound waters that has. Ions and ligands are crossed to fill series, so many of these species would really precipitate, polymerise or react further, or form too slowly to be seen, and none of that is considered.", "series": ["Binding of C₄H₁₃N₃, to give M(II) with 1 × diethylenetriamine, at a net charge of +2", "Binding of L, with a charge of 0, to give Co(II) with 1 × L, at a net charge of +2", "Binding of C₄H₁₃N₃, to give Co(II) with n × diethylenetriamine, at a net charge of +2"], "method": {"solvent": "There are two models of the water, both inside a continuum. The fuller one gives each solute 12 explicit outer waters, beyond any that are bound to its centre. The other has no outer waters. The continuum has no hydrogen bonds, and hydrates small or highly charged ions too weakly, so without outer waters a reaction that neutralises charge is often too favourable by many powers of ten.", "structures": "The learned potential OrbMol-v2, with a cheap continuum and corrections from DFT, searched the number of bound waters, the donors, the protons' places, the shape and the conformation. The lowest forms were then relaxed in B3LYP-D4 by PySCF, in C-PCM water with SMD's radii, with def2-SVP on H to F, def2-TZVP on heavier atoms (less the main groups' f functions), and diffuse functions on N, chalcogens and halogens. They were ranked by their free energy in ωB97M-V, the main method, less 8 kJ/mol for each bound water, which is our estimate of its gain from outer waters. The lowest was given outer waters, as were any close second and any likely form with one or two more bound waters, which may last only among outer ones. The lowest of those was then taken, by that method and the potential's vibrations, or by DFT's own where those were in doubt. It's used in every method. The model with no outer waters uses the form from which that cluster was begun, which needn't be its own lowest. Except under its clusters, a species is described below as it is with no outer waters.", "outer_waters": "The learned potential searched about 250 arrangements of the outer waters on that form, and B3LYP-D4 relaxed the whole of the likeliest cluster in which the solute keeps its protons and ligands. Its vibrations are from one-sided differences of DFT's forces, less the potential's estimate of their anharmonic error. A solute X has the chemical potential of X(H₂O)₁₂, less that of (H₂O)₁₂ at a twelfth of the liquid's concentration. One minimum so stands for the liquid's many arrangements. Bound waters may come off as it relaxes, which leaves more than 12 outer ones, and those further ones are subtracted at water's own chemical potential. The solute's conformation isn't searched again among the waters, so it may keep an inner hydrogen bond that they would really open. A free ligand, or an ion with only water's ligands, usually has the mean of two or three independent searches. Any CCSD(T) value with outer waters is ωB97M-V's, plus what CCSD(T) changes in the reaction without them, in which each proton is for this counted as H₃O⁺ less H₂O. There is none if a species has another form among the waters.", "free_energies": "All methods share the terms for nuclear motion: a rigid rotor with B3LYP-D4's unscaled harmonic vibrations, from differences of its forces, with Grimme's free-rotor entropy for modes under about 100 cm⁻¹. Small imaginary wavenumbers, which waters' nearly free turns often give, count as real. The terms include the spin's multiplicity and the symmetry number, which for a complex and its clusters is that of its donors on the nearest ideal polyhedron, halved if it's chiral and its ligand isn't. A linear complex has the whole molecule's, if that is larger. Other forms, conformers and orbital degeneracy aren't counted. Solutes are at 1 mol/L, and water is the pure liquid.", "energies": "Final energies are single points by PySCF, in the def2-TZVPD basis with density fitting, in SMD's continuum of water at 25 °C, with SMD18's radii for Br and I and at least 2 Å for each metal. Elements past Kr have def2's scalar-relativistic core potentials, and there is no other relativity, no spin–orbit coupling and no counterpoise correction. The second continuum is C-PCM, with 1.2 times the van der Waals radii (1.32 Å for H, and at least 2.4 Å for metals) and no surface tensions. The values in a vacuum are on the same structures. There most ions with two or more negative charges don't bind their last electrons, which only the basis holds in. Open shells are unrestricted. Several fillings of the centre's open shell were tried where its levels lie close.", "water": "With outer waters, a water molecule's chemical potential is the step from (H₂O)₁₂ to (H₂O)₁₃, by the means of about 16 searches of each. Without them, it's that of one molecule in the continuum, at 55.34 mol/L.", "properties": "Charges, spins and Wiberg's bond orders are of ωB97M-V's orbitals in SMD, in intrinsic atomic orbitals that are built on the free atoms' Hartree–Fock orbitals. The frontier levels are that calculation's too, where the lowest empty one is often a diffuse state, and the dipole is about the centre of mass.", "tests": "Of 464 species that were searched again with twice the starts, 13 came out over 14 kJ/mol lower with outer waters, which is 2.5 powers of ten in a constant, and 13 as much higher. The largest fall was 25 kJ/mol. Of 925 searches of outer waters on ions that had several, 1 ended over 25 kJ/mol above their middle one, or the lower of two. Such a stray is left out, but wouldn't be noticed in a complex with a ligand, which nearly always has only one. In 189 reactions with no outer waters, ωB97M-V/def2-QZVPPD was 2.9 kJ/mol from the main method on average (4.2% of their free energies' mean size). In 189 reactions with no outer waters, ωB97M-V by Psi4 was 0.9 kJ/mol from the main method on average (1.3% of their free energies' mean size).", "runs": "The runs below include those on rival forms, whose warnings needn't apply to the forms that are used."}, "results": [{"model": "with 12 outer waters", "equation": "[Co(H₂O)₆]²⁺ + C₄H₁₃N₃ ⇌ [Co(C₄H₁₃N₃)(H₂O)₃]²⁺ + 3 H₂O", "known_error": "Against 553 binding constants that were measured, or follow from measured constants, ωB97M-V's values with 12 outer waters were 2.5 powers of ten off on average (50% of their mean size), with a mean error of +1.8. The other methods' average misses were: PBE0-D3(BJ) 3.3, r²SCAN-D4 2.9, CCSD(T) 2.5 (on 131). Between like-charged cases that differ only in the ion or the ligand, the 2741 changes were off by 67% of their measured mean size, and 92% of the 1754 of a power of ten or more had the right sign. Within one oxidation state, the 2708 changes were off by 67% of their measured mean size, and 92% of the 1736 of a power of ten or more had the right sign. The check of ωB97M-V, whose marks were 2 powers of ten, 50% and 85%, was missed. For the 80 with a ligand that we class, like this one, as binding by three or more donors, the mean error was +6.2, with a standard deviation of 4.0. For the 78 with this case's charges, the mean error was +2.4, with a standard deviation of 1.8. For the 52 with this ion, the mean error was +2.8, with a standard deviation of 2.4. For the 3 with this ligand, the mean error was +4.5.", "scatter": "Independent searches of one solute's outer waters scatter by about 6 kJ/mol, which here is a standard deviation of about 1.3 in the value.", "log₁₀ K of binding": {"ωB97M-V": 13.6, "PBE0-D3(BJ)": 15.5, "r²SCAN-D4": 12.9}, "agreement": "The 3 methods agree in sign, and span 2.6, or 19% of ωB97M-V's value. They share the structures and the model of the water, whose errors aren't in that spread."}, {"model": "with no outer waters", "equation": "[Co(H₂O)₆]²⁺ + C₄H₁₃N₃ ⇌ [Co(C₄H₁₃N₃)(H₂O)₃]²⁺ + 3 H₂O", "known_error": "Against 553 binding constants that were measured, or follow from measured constants, ωB97M-V's values with no outer waters were 9.3 powers of ten off on average (185% of their mean size), with a mean error of +9.3. The other methods' average misses were: PBE0-D3(BJ) 10.0, r²SCAN-D4 10.1, LC-ωPBE-D3(BJ) 10.4, CCSD(T) 9.1 (on 188). Between like-charged cases that differ only in the ion or the ligand, the 2741 changes were off by 121% of their measured mean size, and 93% of the 1754 of a power of ten or more had the right sign. Within one oxidation state, the 2708 changes were off by 120% of their measured mean size, and 93% of the 1736 of a power of ten or more had the right sign. The check of ωB97M-V, whose marks were 2 powers of ten, 50% and 85%, was missed. For the 80 with a ligand that we class, like this one, as binding by three or more donors, the mean error was +16.8, with a standard deviation of 9.9. For the 78 with this case's charges, the mean error was +4.3, with a standard deviation of 3.5. For the 52 with this ion, the mean error was +7.8, with a standard deviation of 5.1. For the 3 with this ligand, the mean error was +10.7.", "log₁₀ K of binding": {"ωB97M-V": 18.4, "PBE0-D3(BJ)": 20.0, "r²SCAN-D4": 18.7, "LC-ωPBE-D3(BJ)": 22.6}, "agreement": "The 4 methods agree in sign, and span 4.2, or 23% of ωB97M-V's value. They share the structures and the model of the water, whose errors aren't in that spread.", "in_another_continuum": {"ωB97M-V in C-PCM": 21.0}}], "free_energy's_parts_kJ_per_mol": {"ωB97M-V energy in a vacuum": -164.3, "ωB97M-V SMD solvation": 79.4, "B3LYP-D4 nuclear motion, with spin and symmetry": -20.3, "total with no outer waters": -105.1, "ωB97M-V change to the model with outer waters": 27.6, "total with 12 outer waters": -77.5}, "species": [{"species": "[Co(H₂O)₆]²⁺", "spin": "quartet", "spins_tried": ["quartet"], "ωB97M-V_⟨S²⟩": 3.754, "coordination_number": 6, "shape": "octahedral", "bonds_to_the_centre": [{"donor": "H₂O", "B3LYP-D4_lengths_Å": [2.112, 2.113, 2.113, 2.126, 2.126, 2.126], "ωB97M-V_bond_orders": [0.16, 0.16, 0.16, 0.16, 0.16, 0.16]}], "ωB97M-V_charges_e": {"Co": 1.44, "H₂O, on average": 0.09}, "ωB97M-V_spin_on_the_centre": 2.8, "most_positive_proton": {"on": "O", "ωB97M-V_charge_e": 0.436, "B3LYP-D4_bond_length_Å": 0.971}, "ωB97M-V_levels_eV": {"highest filled": -10.672, "lowest empty": 0.311}, "ωB97M-V_dipole_D": 8.37, "ωB97M-V_SMD_solvation_energy_kJ_per_mol": -928.8, "B3LYP-D4_zero_point_energy_kJ_per_mol": 384.8, "B3LYP-D4_symmetric_stretch_of_the_bonds_to_the_centre_cm⁻¹": 346, "symmetry_number": 24, "searched": {"relaxations by the learned potential": 396, "constitutions ranked by DFT": 13, "forms that DFT began to relax": 12}, "other_forms": [{"form": "[Co(H₂O)₅]²⁺", "spin": "quartet", "shape": "trigonal bipyramidal", "donors": {"H₂O": 5}, "free_energy_above_it_with_no_outer_waters_kJ_per_mol": {"ωB97M-V": 27.5, "PBE0-D3(BJ)": 23.6, "r²SCAN-D4": 29.8, "LC-ωPBE-D3(BJ)": 21.7}}], "its_clusters_with_outer_waters": [{"hydrogen_bonds_given_to_the_outer_waters": 12, "hydrogen_bonds_taken_from_them": 6, "ωB97M-V_charge_on_them_e": 0.52, "B3LYP-D4_bonds_to_the_centre_Å": {"H₂O": [2.138, 2.142, 2.143, 2.153, 2.156, 2.156]}, "ωB97M-V_chemical_potential_less_that_with_no_outer_waters_kJ_per_mol": -12.3}, {"hydrogen_bonds_given_to_the_outer_waters": 12, "hydrogen_bonds_taken_from_them": 3, "ωB97M-V_charge_on_them_e": 0.63, "B3LYP-D4_bonds_to_the_centre_Å": {"H₂O": [2.072, 2.134, 2.137, 2.148, 2.15, 2.172]}, "ωB97M-V_chemical_potential_less_that_with_no_outer_waters_kJ_per_mol": -23.4}, {"hydrogen_bonds_given_to_the_outer_waters": 12, "hydrogen_bonds_taken_from_them": 4, "ωB97M-V_charge_on_them_e": 0.59, "B3LYP-D4_bonds_to_the_centre_Å": {"H₂O": [2.073, 2.13, 2.151, 2.156, 2.162, 2.167]}, "ωB97M-V_chemical_potential_less_that_with_no_outer_waters_kJ_per_mol": -14.9}]}, {"species": "C₄H₁₃N₃", "spin": "singlet", "most_positive_proton": {"on": "N", "ωB97M-V_charge_e": 0.298, "B3LYP-D4_bond_length_Å": 1.021}, "ωB97M-V_most_negative_donor's_charge_e": -0.73, "ωB97M-V_levels_eV": {"highest filled": -8.738, "lowest empty": 1.395}, "ωB97M-V_dipole_D": 3.0, "ωB97M-V_SMD_solvation_energy_kJ_per_mol": -45.1, "B3LYP-D4_zero_point_energy_kJ_per_mol": 483.0, "symmetry_number": 1, "searched": {"relaxations by the learned potential": 176, "constitutions ranked by DFT": 1, "forms that DFT began to relax": 5}, "its_clusters_with_outer_waters": [{"hydrogen_bonds_given_to_the_outer_waters": 1, "hydrogen_bonds_taken_from_them": 3, "ωB97M-V_charge_on_them_e": -0.32, "ωB97M-V_chemical_potential_less_that_with_no_outer_waters_kJ_per_mol": 2.6}, {"hydrogen_bonds_given_to_the_outer_waters": 0, "hydrogen_bonds_taken_from_them": 3, "ωB97M-V_charge_on_them_e": -0.36, "ωB97M-V_chemical_potential_less_that_with_no_outer_waters_kJ_per_mol": -0.1}, {"hydrogen_bonds_given_to_the_outer_waters": 1, "hydrogen_bonds_taken_from_them": 3, "ωB97M-V_charge_on_them_e": -0.36, "ωB97M-V_chemical_potential_less_that_with_no_outer_waters_kJ_per_mol": -2.3}]}, {"species": "[Co(C₄H₁₃N₃)(H₂O)₃]²⁺", "spin": "quartet", "spins_tried": ["quartet", "doublet"], "ωB97M-V_⟨S²⟩": 3.755, "coordination_number": 6, "shape": "octahedral", "opposite_each_other": ["H₂O and amine N (like atom 1) of C₄H₁₃N₃", "H₂O and amine N (like atom 1) of C₄H₁₃N₃", "H₂O and amine N (like atom 2) of C₄H₁₃N₃"], "bonds_to_the_centre": [{"donor": "amine N (like atom 1) of C₄H₁₃N₃", "B3LYP-D4_lengths_Å": [2.137, 2.142], "ωB97M-V_bond_orders": [0.22, 0.22]}, {"donor": "amine N (like atom 2) of C₄H₁₃N₃", "B3LYP-D4_lengths_Å": [2.171], "ωB97M-V_bond_orders": [0.2]}, {"donor": "H₂O", "B3LYP-D4_lengths_Å": [2.15, 2.191, 2.204], "ωB97M-V_bond_orders": [0.15, 0.13, 0.13]}], "ωB97M-V_charges_e": {"Co": 1.37, "C₄H₁₃N₃": 0.39, "H₂O, on average": 0.08}, "ωB97M-V_spin_on_the_centre": 2.76, "most_positive_proton": {"on": "O", "ωB97M-V_charge_e": 0.434, "B3LYP-D4_bond_length_Å": 0.971}, "ωB97M-V_levels_eV": {"highest filled": -9.308, "lowest empty": 0.562}, "ωB97M-V_dipole_D": 4.26, "ωB97M-V_SMD_solvation_energy_kJ_per_mol": -802.1, "B3LYP-D4_zero_point_energy_kJ_per_mol": 694.5, "symmetry_number": 1, "searched": {"relaxations by the learned potential": 440, "constitutions ranked by DFT": 62, "forms that DFT began to relax": 18}, "other_forms": [{"form": "[Co(C₄H₁₃N₃)(H₂O)₂]²⁺", "spin": "quartet", "shape": "trigonal bipyramidal", "donors": {"amine N (like atom 1) of C₄H₁₃N₃": 2, "amine N (like atom 2) of C₄H₁₃N₃": 1, "H₂O": 2}, "free_energy_above_it_with_no_outer_waters_kJ_per_mol": {"ωB97M-V": 5.4, "PBE0-D3(BJ)": -0.5, "r²SCAN-D4": 3.6, "LC-ωPBE-D3(BJ)": -1.8}}, {"form": "[Co(C₄H₁₃N₃)(H₂O)₃]²⁺", "spin": "doublet", "shape": "octahedral", "donors": {"amine N (like atom 1) of C₄H₁₃N₃": 2, "amine N (like atom 2) of C₄H₁₃N₃": 1, "H₂O": 3}, "free_energy_above_it_with_no_outer_waters_kJ_per_mol": {"ωB97M-V": 28.9, "PBE0-D3(BJ)": 38.7, "r²SCAN-D4": 8.6, "LC-ωPBE-D3(BJ)": 14.6}}], "B3LYP-D4_harmonic_wavenumbers_cm⁻¹": "61 80 94 105 108 124 130 138 162 180 200 213 218 253 266 276 299 311 312 356 371 386 404 414 447 493 522 541 547 570 604 628 818 863 879 904 952 977 1004 1023 1048 1074 1082 1088 1127 1168 1231 1282 1301 1310 1325 1375 1377 1405 1416 1451 1457 1460 1472 1484 1582 1583 1590 1590 1607 3036 3051 3059 3063 3101 3106 3120 3124 3475 3481 3514 3549 3550 3754 3755 3759 3831 3834 3835", "B3LYP-D4_atoms_Å": "Co 0.000 0.000 0.000; N 1.663 -0.306 1.315; C 1.968 -1.750 1.418; C 1.647 -2.444 0.097; N 0.263 -2.132 -0.313; C -0.778 -2.875 0.432; C -2.037 -2.031 0.579; N -1.669 -0.710 1.132; H 2.462 0.197 0.922; H 1.514 0.091 2.245; H 1.350 -2.167 2.226; H 3.021 -1.929 1.686; H 2.319 -2.075 -0.692; H 1.809 -3.531 0.195; H 0.159 -2.323 -1.311; H -1.013 -3.833 -0.060; H -0.389 -3.109 1.433; H -2.508 -1.869 -0.402; H -2.766 -2.556 1.216; H -1.425 -0.801 2.122; H -2.467 -0.072 1.093; O -0.196 2.096 0.438; O 1.413 0.483 -1.604; O -1.484 0.417 -1.575; H -1.066 2.389 0.754; H 2.338 0.212 -1.493; H -1.854 -0.365 -2.014; H 0.446 2.474 1.060; H -1.144 0.971 -2.295; H 1.446 1.418 -1.864", "forms_compared_with_outer_waters": {"about": "Each is from its own search, and as DFT left it. Their free energies are by ωB97M-V and the learned potential's vibrations, and are unsure by about 10 kJ/mol. ", "forms": [{"form": "[Co(C₄H₁₃N₃)(H₂O)₃]²⁺", "spin": "quartet", "shape": "octahedral", "donors": {"amine N (like atom 1) of C₄H₁₃N₃": 2, "amine N (like atom 2) of C₄H₁₃N₃": 1, "H₂O": 3}, "free_energy_kJ_per_mol": 0}, {"form": "[Co(C₄H₁₃N₃)(H₂O)₃]²⁺", "spin": "doublet", "shape": "octahedral", "donors": {"amine N (like atom 1) of C₄H₁₃N₃": 2, "amine N (like atom 2) of C₄H₁₃N₃": 1, "H₂O": 3}, "free_energy_kJ_per_mol": 35}]}, "its_clusters_with_outer_waters": [{"hydrogen_bonds_given_to_the_outer_waters": 8, "hydrogen_bonds_taken_from_them": 3, "ωB97M-V_charge_on_them_e": 0.33, "B3LYP-D4_bonds_to_the_centre_Å": {"amine N (like atom 1) of C₄H₁₃N₃": [2.143, 2.148], "amine N (like atom 2) of C₄H₁₃N₃": [2.191], "H₂O": [2.137, 2.214, 2.214]}, "ωB97M-V_chemical_potential_less_that_with_no_outer_waters_kJ_per_mol": -16.3}], "the_first_cluster's_B3LYP-D4_atoms_Å": "Co 0.000 0.000 0.000; N 1.245 -0.657 1.616; C 1.149 -2.120 1.773; C 0.952 -2.778 0.411; N -0.197 -2.164 -0.282; C -1.518 -2.618 0.205; C -2.528 -1.480 0.160; N -1.954 -0.302 0.839; H 2.210 -0.386 1.422; H 0.972 -0.191 2.489; H 0.289 -2.335 2.425; H 2.041 -2.542 2.264; H 1.843 -2.616 -0.212; H 0.821 -3.868 0.531; H -0.123 -2.364 -1.279; H -1.882 -3.478 -0.378; H -1.409 -2.953 1.247; H -2.743 -1.198 -0.881; H -3.475 -1.805 0.621; H -1.898 -0.471 1.846; H -2.567 0.505 0.723; O 0.200 2.071 0.487; O 1.793 0.143 -1.291; O -1.046 0.644 -1.842; H -0.597 2.466 0.921; H 2.613 0.350 -0.771; H -1.225 -0.127 -2.443; H 0.995 2.270 1.055; H -0.436 1.219 -2.359; H 1.677 0.885 -1.927; O 0.972 2.117 -3.015; H 1.184 2.284 -3.945; H 0.965 2.991 -2.555; O 2.752 5.098 0.529; H 2.047 4.890 -0.129; H 2.428 5.875 1.009; O -2.409 1.527 3.569; H -2.764 2.079 4.282; H -2.385 2.114 2.775; O 0.793 4.155 -1.219; H 0.493 3.427 -0.620; H 0.022 4.734 -1.328; O 1.445 -1.922 -3.113; H 2.061 -1.821 -3.853; H 1.685 -1.213 -2.472; O 2.016 2.457 4.420; H 1.315 1.757 4.391; H 2.737 2.074 4.943; O -3.181 2.176 -1.024; H -2.440 1.640 -1.400; H -3.398 2.832 -1.703; O 0.073 0.557 4.131; H -0.039 -0.073 4.858; H -0.834 0.915 3.948; O -1.240 -1.486 -3.498; H -0.268 -1.671 -3.500; H -1.462 -1.258 -4.413; O -2.167 3.080 1.319; H -2.617 2.843 0.464; H -2.241 4.042 1.408; O 2.483 2.645 1.748; H 2.638 3.577 1.464; H 2.402 2.636 2.735; O 3.857 0.772 0.340; H 4.671 1.134 -0.039; H 3.461 1.502 0.880"}], "run_times": ["a search by a learned potential (OrbMol-v2, with a cheap continuum), with single points by B3LYP-D4 in C-PCM water in PySCF, 4 runs (3 to 22 atoms): 18 to 286 s each on 8 vCPUs (AMD EPYC).", "relaxation of the likeliest forms by B3LYP-D4 in C-PCM water, in PySCF, 3 runs (20 to 22 atoms): 270 to 1,046 s each on 8 vCPUs (AMD EPYC, Intel Xeon).", "a search by a learned potential (OrbMol-v2, with a cheap continuum), with single points and forces by B3LYP-D4 in C-PCM water in PySCF (22 atoms): 264 s on 8 vCPUs (AMD EPYC).", "relaxation of the likeliest forms by B3LYP-D4 in C-PCM water, in PySCF (3 atoms): 17 s on 4 vCPUs (AMD EPYC).", "vibrations by B3LYP-D4 in C-PCM water, in PySCF (3 atoms): 5 s on 4 vCPUs (AMD EPYC).", "def2-TZVPD single points in PySCF, in four functionals in SMD water, and in ωB97M-V also in C-PCM and a vacuum, 15 runs (3 to 30 atoms): 11 to 1,634 s each on 4 vCPUs (AMD EPYC, Intel Xeon).", "vibrations by B3LYP-D4 in C-PCM water, in PySCF, 6 runs (16 to 30 atoms): 150 to 1,570 s each on 16 vCPUs (AMD EPYC, Intel Xeon).", "a search of outer waters by a learned potential (OrbMol-v2, with a cheap continuum), 8 runs (55 to 66 atoms): 591 to 1,192 s each on 32 vCPUs (AMD EPYC, Intel Xeon).", "relaxation with outer waters by B3LYP-D4 in C-PCM water, in PySCF, 6 runs (55 to 56 atoms): 535 to 1,806 s each on 16 vCPUs (AMD EPYC, Intel Xeon).", "def2-TZVPD single points in PySCF, in three functionals in SMD water, 6 runs (55 to 56 atoms): 849 to 1,709 s each on 16 vCPUs (AMD EPYC, Intel Xeon).", "vibrations with outer waters by B3LYP-D4 in C-PCM water, in PySCF, 20 runs (55 to 66 atoms): 1,474 to 5,765 s each on 32 vCPUs (AMD EPYC, Intel Xeon).", "a search by a learned potential (OrbMol-v2, with a cheap continuum), with single points and forces by B3LYP-D4 in C-PCM water in PySCF, 2 runs (36 atoms): 1,568 to 1,673 s each on 16 vCPUs (Intel Xeon).", "relaxation of the likeliest forms by B3LYP-D4 in C-PCM water, in PySCF, 2 runs (33 atoms): 1,643 to 2,084 s each on 16 vCPUs (AMD EPYC, Intel Xeon).", "def2-TZVPD single points in PySCF, in four functionals in SMD water, and in ωB97M-V also in C-PCM and a vacuum, 2 runs (33 atoms): 1,067 to 1,235 s each on 8 vCPUs (AMD EPYC, Intel Xeon).", "relaxation with outer waters by B3LYP-D4 in C-PCM water, in PySCF, 2 runs (66 atoms): 2,284 to 2,665 s each on 32 vCPUs (AMD EPYC, Intel Xeon).", "def2-TZVPD single points in PySCF, in three functionals in SMD water, 2 runs (66 atoms): 1,690 to 2,129 s each on 32 vCPUs (AMD EPYC, Intel Xeon)."]}